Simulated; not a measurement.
{"formula": "MgCu2Zn2", "space_group": "R-3m", "property": "Bader charges", "method": {"name": "r²SCAN, with Bader's analysis of the density", "program": "our DFT code", "known_error": "In our tests on over 100 crystals, our DFT code's and VASP's mean charges of an element differed by 0.01 e in the median, and by about 0.3 e at most, in perchlorates, where our DFT code's match a calculation with all the electrons."}, "notes": ["A Bader charge is not an oxidation state: in a salt it's usually smaller, and in an alloy it also counts how the atoms share the space.", "Our own script averages the atoms' charges, and gives any maximum of the density on a bond between two like atoms of a non-metal or metalloid to those atoms.", "Electrons between the atoms, as in an electride, count as an atom's unless the density has a maximum there."], "structure": {"cell": {"a": 4.26, "c": 13.034}, "sites": [["Mg", "3a", 0, 0, 0], ["Cu", "6c", 0, 0, 0.4071], ["Zn", "6c", 0, 0, 0.2111]], "relaxed_in": "r²SCAN", "starting_structure": "a calculated one from the Alexandria database"}, "values": {"mean_charges_e": {"Mg": 1.59, "Cu": -0.57, "Zn": -0.22}, "mean_basin_volumes_Å3": {"Mg": 5.4, "Cu": 15.9, "Zn": 15.5}}, "ground_state": {"method": "r²SCAN", "program": "our DFT code", "energy_above_hull_meV_per_atom": 70, "magnetic_order": "none"}, "run_times": {"this_property": ["Our DFT code, r²SCAN single point with Bader charges (5 atoms, 1,600 k-points): 17 s on 4 vCPUs (AMD EPYC)."]}}